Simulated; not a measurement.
{"formula": "SrAl2Ge2O8", "space_group": "P-3", "property": "infrared spectrum", "method": {"name": "r²SCAN, from the harmonic vibrations at Γ and the Born charges", "program": "dft", "known_error": "In our tests of r²SCAN on 200 measured infrared and Raman lines of 41 crystals, half of the frequencies were within 1.6% and nine in ten within 7%, soft ones worst, but no intensity was compared with a measurement."}, "notes": ["By symmetry, the optical modes are 6Ag + 6Eg, seen in Raman spectra alone; and 6Au + 6Eu, seen in infrared spectra alone.", "Only a few kinds of bond are examined in naming a mode's motion, so it may also stretch others.", "The lines are at their harmonic, transverse frequencies. Stability away from Γ wasn't calculated. Intensities are areas, averaged over directions and for a mole of the formula as it's written. A relative one has the largest as 100, and is null where symmetry forbids the line. Brackets give the direction of the field that is absorbed. Only the main shares of the kinetic energy are given.", "The remaining notes are on the crystal's structure and ground state.", "The gap in r²SCAN is typically 20 to 30% too narrow, by our tests."], "values": {"infrared_active_lines": 12, "strongest_line_cm-1": 781, "its_intensity_km_per_mol": 2835, "total_intensity_km_per_mol": 7574, "highest_polar_longitudinal_frequency_cm-1": 1148, "lines": [{"frequency_cm-1": 88, "symmetry": "Eg", "relative_intensity": null, "raman_active": true, "kinetic_energy": "Ge 45%, O 40%"}, {"frequency_cm-1": 122, "symmetry": "Eu (⊥ c)", "relative_intensity": 7, "raman_active": false, "kinetic_energy": "Sr 76%"}, {"frequency_cm-1": 139, "symmetry": "Eu (⊥ c)", "relative_intensity": 5, "raman_active": false, "kinetic_energy": "O 97%"}, {"frequency_cm-1": 156, "symmetry": "Au (∥ c)", "relative_intensity": 5, "raman_active": false, "kinetic_energy": "Sr 72%, O 20%"}, {"frequency_cm-1": 183, "symmetry": "Eg", "relative_intensity": null, "raman_active": true, "kinetic_energy": "O 85%"}, {"frequency_cm-1": 185, "symmetry": "Ag", "relative_intensity": null, "raman_active": true, "kinetic_energy": "Ge 67%, Al 17%, O 16%"}, {"frequency_cm-1": 255, "symmetry": "Au (∥ c)", "relative_intensity": 1, "raman_active": false, "kinetic_energy": "O 82%"}, {"frequency_cm-1": 269, "symmetry": "Ag", "relative_intensity": null, "raman_active": true, "kinetic_energy": "O 96%"}, {"frequency_cm-1": 290, "symmetry": "Eu (⊥ c)", "relative_intensity": 15, "raman_active": false, "kinetic_energy": "O 82%"}, {"frequency_cm-1": 323, "symmetry": "Eg", "relative_intensity": null, "raman_active": true, "kinetic_energy": "O 87%"}, {"frequency_cm-1": 382, "symmetry": "Eu (⊥ c)", "relative_intensity": 13, "raman_active": false, "kinetic_energy": "O 44%, Al 34%, Ge 21%"}, {"frequency_cm-1": 396, "symmetry": "Ag", "relative_intensity": null, "raman_active": true, "kinetic_energy": "O 59%, Al 32%"}, {"frequency_cm-1": 397, "symmetry": "Eg", "relative_intensity": null, "raman_active": true, "kinetic_energy": "O 53%, Al 31%, Ge 17%"}, {"frequency_cm-1": 442, "symmetry": "Au (∥ c)", "relative_intensity": 5, "raman_active": false, "kinetic_energy": "Ge 42%, O 29%, Al 29%"}, {"frequency_cm-1": 556, "symmetry": "Au (∥ c)", "relative_intensity": 33, "raman_active": false, "kinetic_energy": "O 59%, Al 40%"}, {"frequency_cm-1": 604, "symmetry": "Eu (⊥ c)", "relative_intensity": 35, "raman_active": false, "kinetic_energy": "O 53%, Al 34%"}, {"frequency_cm-1": 616, "symmetry": "Eg", "relative_intensity": null, "raman_active": true, "kinetic_energy": "O 54%, Al 34%"}, {"frequency_cm-1": 694, "symmetry": "Ag", "relative_intensity": null, "raman_active": true, "kinetic_energy": "O 46%, Al 36%, Ge 18%"}, {"frequency_cm-1": 780, "symmetry": "Eg", "relative_intensity": null, "raman_active": true, "kinetic_energy": "O 81%", "motion": "stretches Ge–O and Al–O"}, {"frequency_cm-1": 781, "symmetry": "Eu (⊥ c)", "relative_intensity": 100, "raman_active": false, "kinetic_energy": "O 81%", "motion": "stretches Al–O and Ge–O"}, {"frequency_cm-1": 832, "symmetry": "Ag", "relative_intensity": null, "raman_active": true, "kinetic_energy": "O 94%", "motion": "stretches Ge–O and Al–O"}, {"frequency_cm-1": 852, "symmetry": "Au (∥ c)", "relative_intensity": 0, "raman_active": false, "kinetic_energy": "O 93%", "motion": "stretches Ge–O and Al–O"}, {"frequency_cm-1": 1023, "symmetry": "Ag", "relative_intensity": null, "raman_active": true, "kinetic_energy": "O 88%", "motion": "stretches Ge–O and Al–O"}, {"frequency_cm-1": 1080, "symmetry": "Au (∥ c)", "relative_intensity": 47, "raman_active": false, "kinetic_energy": "O 86%", "motion": "stretches Al–O and Ge–O"}]}, "structure": {"cell": {"a": 5.314, "c": 7.766}, "sites": [["Sr", "1a", 0, 0, 0], ["Al", "2d", "1/3", "2/3", 0.2815], ["Ge", "2d", "1/3", "2/3", 0.7194], ["O", "2d", "1/3", "2/3", 0.5006], ["O", "6g", -0.0007, 0.392, 0.1964]], "relaxed_in": "r²SCAN", "starting_structure": "a calculated one, made by putting other elements into a structure from the Materials Project or the Crystallography Open Database and relaxing it with the learned potential PET-OMat"}, "ground_state": {"method": "r²SCAN", "program": "dft", "energy_above_hull_meV_per_atom": 12, "magnetic_order": "none"}, "notes_on_the_results": {"notes": ["The Born charges, as means over directions and each element's atoms, are 2.55 for Sr, 2.66 for Al, 3.11 for Ge and −1.76 for O. A line's dipole needn't follow from the mean Born charges, since their principal values run from −2.78 to −1.16 for O."]}, "run_times": {"this_property": ["r²SCAN DFPT Γ-point phonons, permittivity and Born charges with their ground state (13 atoms, 48 k-points, further k-points of its own for the field's response): 13 s on 16 vCPUs (Intel Xeon)."]}}